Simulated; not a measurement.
{"formula": "VO(PO4)", "space_group": "P4/n", "property": "orbital make-up of the electronic states", "method": {"name": "r²SCAN+rVV10, with Löwdin's projections of the states", "program": "our DFT code", "known_error": "In our tests on 61 crystals, our DFT code and VASP agreed within 0.05 eV on a centre and 1 point on a share nine times in ten, but another choice of orbitals often changes a share by 10 to 60% of itself, and typically moves a centre by 0.1 eV, or by 0.3 for an early metal's d and 0.7 for a metal's p."}, "notes": ["Our DFT code projects the states on free atoms' orbitals, made orthogonal by Löwdin's method, and our own script averages over energy, so counts and shares are approximate.", "A shell's centre is the mean energy of the middle 80% of its filled states, over all its element's atoms, and its marks are the means around their 10% and 90% points. Its count includes its share of the bonds, so a formally empty shell has one too.", "What a shell has below the lowest energy that is counted, as in the 2s bands of N, O and F, is left out, so its count can be short.", "Energies are from the valence-band top, and states are counted down to −12 eV. A shell may have gaps between its marks, so its centre is a mean and needn't be a level. Weight in a distant band can pull a mark far out, and the centre too.", "The shares of the highest filled and the lowest empty state are means over any states that are degenerate with them. Those within 0.3 eV can differ, since a flatter band nearby can outweigh that state.", "The rest of the states lies in shells that aren't named, such as most elements' outer s, or in no orbital, as between the atoms. Most metals' empty p shells aren't projected on, so their neighbours' counts and shares take in part of that weight.", "The remaining notes are on the crystal's structure and ground state.", "The gap in r²SCAN+rVV10 is typically 20 to 30% too narrow, by our tests."], "values": {"filled_shells": {"V 3d": {"electrons_per_atom": 2.9, "centre_eV": -4.19, "lower_mark_eV": -6.6, "upper_mark_eV": -2.2}, "P 3p": {"electrons_per_atom": 1.0, "centre_eV": -5.58, "lower_mark_eV": -6.6, "upper_mark_eV": -2.7}, "O 2p": {"electrons_per_atom": 4.8, "centre_eV": -3.26, "lower_mark_eV": -6.6, "upper_mark_eV": -0.9}}, "shares_within_0.3_eV_of_the_valence_band_top_percent": {"O 2p": 99, "the rest": 1}, "shares_within_0.3_eV_of_the_conduction_band_bottom_percent": {"V 3d": 76, "O 2p": 20, "P 3p": 2, "the rest": 2}, "shares_of_the_highest_filled_state_percent": {"O 2p": 99, "the rest": 1}, "shares_of_the_lowest_empty_state_percent": {"V 3d": 79, "O 2p": 15, "P 3p": 4, "the rest": 3}}, "structure": {"origin_choice": 2, "cell": {"a": 6.16, "c": 4.156}, "sites": [["V", "2c", 0.25, 0.25, 0.1235], ["P", "2a", 0.25, 0.75, 0], ["O", "2c", 0.25, 0.25, 0.7458], ["O", "8g", 0.0487, 0.7272, 0.7844]], "relaxed_in": "r²SCAN+rVV10", "starting_structure": "a calculated one from the Materials Project"}, "ground_state": {"method": "r²SCAN+rVV10", "program": "our DFT code", "energy_above_hull_meV_per_atom": 21, "magnetic_order": "none"}, "notes_on_the_results": {"notes": ["The remaining notes are on the crystal's structure and ground state.", "The crystal lies 21 meV per atom above another structure of this formula, one from the Materials Project in space group P4/n too but with its atoms arranged differently."]}, "run_times": {"this_property": ["Our DFT code, r²SCAN+rVV10 single point with density of states (14 atoms, 96 k-points, 1,053-point k-mesh for the density of states): 6 s on 16 vCPUs (AMD EPYC)."]}}